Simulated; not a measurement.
{"formula": "CoF2", "space_group": "P4_2/mnm", "property": "surface energy and band edges", "of": {"face": "(1 0 1)", "termination": "F, with Co at 0.80 Å beneath it as cut"}, "method": {"name": "r²SCAN+U (U = 2.3 eV on Co) on a slab, with HSE06 for the band edges that are marked so", "program": "dft", "known_error": "Magnets with a gap are untested, and on ten faces of other crystals ionisation energies were on average 0.8 eV too low in r²SCAN and 0.4 eV off in HSE06, and up to 1.7 and 1.1 too low. No slab in those tests had a U."}, "notes": ["The slab was started in the crystal's magnetic order, and no other was tried at the face.", "The moments are sizes, for each element's outermost atoms, however deep those lie. Each is within a sphere whose radius is about 0.4 of its atom's shortest bond, so a change in that bond at the face changes the value by that alone.", "The cut breaks 15.0 Co–F (2.06 Å) bonds per nm², for the two new faces together.", "In the slab's middle, the orbitals that have a U started from the crystal's own filling. Near its faces they went on from a thinner slab's, which had started from that too. The free atoms were slightly shaken. The outer ions' other fillings weren't searched, and one may lie lower.", "The slab is bare and stoichiometric. A learned potential (PET-OMat) chose its cut and starting positions, from which r²SCAN+U relaxed it, with its middle held. A reconstruction may have been missed.", "The remaining notes are on the crystal's structure and ground state.", "In our tests on five chlorides and bromides, the gap in r²SCAN with a U was up to 1.5 eV too narrow. We have tested no fluoride, whose gap may be several eV too narrow.", "r²SCAN+U can choose the wrong magnetic order, or give one to a crystal that really has none."], "caution": "Some of these results are doubtful; see the notes after them.", "values": {"surface_energy_J_per_m2": 0.73, "ionisation_energy_eV": 7.2, "electron_affinity_eV": 3.37, "ionisation_energy_hse06_eV": 7.72, "electron_affinity_hse06_eV": 2.71, "gap_at_face_eV": 3.83, "tensile_surface_stress_averaged_over_directions_N_per_m": 1.1, "outer_atoms_move_out_from_slab_middle_A": {"F": -0.06}, "moment_within_spheres_of_topmost_atoms_μB": {"Co": 2.57}, "their_moment_within_spheres_in_the_crystal_μB": {"Co": 2.64}}, "structure": {"cell": {"a": 4.69, "c": 3.189}, "sites": [["Co", "2a", 0, 0, 0], ["F", "4f", 0.3043, 0.3043, 0]], "relaxed_in": "r²SCAN+U (U = 2.3 eV on Co)", "starting_structure": "a measured one from the Crystallography Open Database", "slab": {"atoms": 36, "thickness_A": 15.8, "surface_cell": {"a": 4.69, "b": 5.67, "gamma": 90.0}}}, "ground_state": {"method": "r²SCAN+U", "program": "dft", "energy_above_hull_meV_per_atom": 0, "magnetic_order": "antiferromagnetic"}, "notes_on_the_results": {"notes": ["In HSE06 the crystal and the slab may have their open shells in different states, so its band edges are less sure."]}, "run_times": {"this_property": ["The learned potential PET-OMat, first guess at the structure, which DFT may not use (6 atoms): 11 s on 4 vCPUs (AMD EPYC).", "The learned potential PET-OMat, screening and relaxations of candidate slabs, 3 runs (at most 96 atoms): from 31 s (1 face) to 2.7 min (13 faces) on 16 vCPUs, summing to 4.1 min.", "r²SCAN+U relaxation in a fixed cell, 9 runs (spin-polarised): from 17 s (6 atoms, 200 k-points, 5 steps) to 4.5 min (36 atoms, 18 k-points, cell with vacuum, 8 steps) on 16 vCPUs (AMD EPYC), summing to 13 min.", "r²SCAN+U single point, 6 runs (spin-polarised): from 7 s (6 atoms, 224 k-points) to 30 s (24 atoms, 9 k-points, cell with vacuum) on 4 vCPUs (AMD EPYC), summing to 1.7 min.", "r²SCAN+U single point, 6 runs (spin-polarised, cell with vacuum): from 19 s (18 atoms, 35 k-points) to 60 s (36 atoms, 28 k-points) on 16 vCPUs (AMD EPYC), summing to 3.9 min.", "r²SCAN+U single point with band energies, 3 runs (spin-polarised, cell with vacuum): from 1.7 min (30 atoms, 35 k-points, bands at 53 k-points) to 2.0 min (36 atoms, 20 k-points, bands at 38 k-points) on 16 vCPUs (AMD EPYC), summing to 5.6 min.", "r²SCAN+U single point with band energies, 2 runs (6 atoms, bands at 1 k-point, spin-polarised): 7 s (64 k-points) and 8 s (175 k-points) on 4 vCPUs (Intel Xeon).", "HSE06 single point with band energies (6 atoms, 64 k-points, bands at 4 k-points, spin-polarised): 9 s on 16 vCPUs (AMD EPYC).", "HSE06 single point, 3 runs (spin-polarised, cell with vacuum): from 10 min (18 atoms, 12 k-points) to 55 min (24 atoms, 8 k-points) on 16 vCPUs (AMD EPYC), summing to 98 min.", "Together these used 33 vCPU-hours.", "These runs were for 3 cuts of its faces together."]}}